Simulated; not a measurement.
{"formula": "LiBeN", "space_group": "P2_1/c", "property": "Seebeck coefficient against doping and temperature", "of": {"carriers": "electrons"}, "method": {"name": "Boltzmann equation at a constant relaxation time, on r²SCAN's bands with spin–orbit coupling", "program": "The DFT code and BoltzTraP2 26.3.1", "known_error": "In our only tests with gaps over 1 eV in r²SCAN, on three oxides and TiCoSb, whose gaps reach 2.2 eV, it fell short of all 14 measured coefficients, typically by a third."}, "notes": ["BoltzTraP2 interpolated the bands from 321 k-points that symmetry leaves distinct, and misses further points near the edges by about 1 meV.", "Each mass is that of one parabolic band with as many electrons and the same conductivity or Seebeck coefficient.", "The values without an axis are for grains of all orientations side by side. In so low a symmetry the axes are the conductivity's principal ones, which are found anew at each doping and temperature.", "While one sign of carrier conducts, the coefficient depends on how the relaxation time changes with energy, and not on its length. The second set of values has scattering in proportion to the density of states, which in doped crystals missed measurements by more, nearly always falling short, and sometimes had the wrong sign.", "Doping only moves the Fermi level in the static crystal's bands, which is crude at 10²¹ per cm³. Phonon drag and polarons are left out, and whether the crystal can be so doped or so heated isn't calculated.", "The remaining notes are on the crystal's structure and ground state.", "The gap in r²SCAN is typically 20 to 30% too narrow, by our tests."], "caution": "Some of these results are doubtful; see the notes after them.", "structure": {"cell": {"a": 4.518, "b": 4.722, "c": 5.777, "beta": 125.09}, "sites": [["Li", "4e", 0.1763, 0.042, 0.4119], ["Be", "4e", 0.4189, 0.6073, 0.6071], ["N", "4e", 0.3482, 0.6958, 0.3001]], "relaxed_in": "r²SCAN", "starting_structure": "a measured one from the Crystallography Open Database"}, "values": {"net_doping_per_cm3": [1e+18, 1e+19, 1e+20, 1e+21], "seebeck_coefficient_microvolt_per_K": {"300 K": [-429, -236, -81, null], "600 K": [-519, -323, -143, null], "900 K": [-573, -376, -189, null]}, "seebeck_coefficient_with_scattering_by_density_of_states_microvolt_per_K": {"300 K": [-380, -193, -55, null], "600 K": [-471, -276, -105, null], "900 K": [-522, -326, -142, null]}, "seebeck_coefficient_by_axis_microvolt_per_K": {"best conducting": {"300 K": [-429, -236, -81, null], "600 K": [-519, -323, -143, null], "900 K": [-573, -376, -189, null]}, "second": {"300 K": [-430, -237, -82, null], "600 K": [-520, -324, -144, null], "900 K": [-576, -379, -192, null]}, "third": {"300 K": [-429, -236, -81, null], "600 K": [-518, -321, -141, null], "900 K": [-570, -373, -185, null]}}, "conductivity_over_relaxation_time_1e18_per_ohm_m_s": {"300 K": [0.048, 0.48, 4.7, null], "600 K": [0.047, 0.47, 4.7, null], "900 K": [0.046, 0.46, 4.6, null]}, "conductivity_over_relaxation_time_by_axis_1e18_per_ohm_m_s": {"best conducting": {"300 K": [0.071, 0.7, 6.9, null], "600 K": [0.069, 0.69, 6.8, null], "900 K": [0.068, 0.68, 6.7, null]}, "second": {"300 K": [0.042, 0.42, 4.1, null], "600 K": [0.041, 0.41, 4.0, null], "900 K": [0.04, 0.4, 4.0, null]}, "third": {"300 K": [0.033, 0.33, 3.2, null], "600 K": [0.032, 0.32, 3.1, null], "900 K": [0.031, 0.31, 3.0, null]}}, "fermi_level_above_the_conduction_band_bottom_eV": {"300 K": [-0.06, 0.0, 0.12, null], "600 K": [-0.18, -0.06, 0.11, null], "900 K": [-0.32, -0.14, 0.08, null]}, "conductivity_mass_in_electron_masses": {"300 K": [0.58, 0.58, 0.6, null], "600 K": [0.59, 0.59, 0.6, null], "900 K": [0.61, 0.61, 0.62, null]}, "seebeck_mass_in_electron_masses": {"300 K": [0.61, 0.61, 0.61, null], "600 K": [0.61, 0.61, 0.61, null], "900 K": [0.62, 0.62, 0.63, null]}, "highest_power_factor_over_relaxation_time_1e10_W_per_m_K2_s": {"300 K": 3.4, "600 K": 9.6, "900 K": 19}, "doping_at_that_power_factor_per_cm3": {"300 K": 4e+19, "600 K": 1e+20, "900 K": 1e+21}, "seebeck_coefficient_at_that_power_factor_microvolt_per_K": {"300 K": -129, "600 K": -130, "900 K": -70}, "with_a_coefficient_of_at_least_100_microvolt_per_K": {"highest_power_factor_over_relaxation_time_1e10_W_per_m_K2_s": {"900 K": 18}, "doping_at_that_power_factor_per_cm3": {"900 K": 3e+20}, "seebeck_coefficient_at_that_power_factor_microvolt_per_K": {"900 K": -116}}, "gap_of_these_bands_eV": 3.25}, "ground_state": {"method": "r²SCAN", "program": "dft", "energy_above_hull_meV_per_atom": 0, "magnetic_order": "none"}, "notes_on_the_results": {"notes": ["The bands have a gap of 3.25 eV, against a gap of 3.25 eV without spin–orbit coupling.", "Within 0.3 eV of their bottom, the conduction bands have minima at Γ (one valley).", "A null Seebeck coefficient at one doping is where the Fermi level would lie over 0.5 eV beyond the gap, which wasn't calculated.", "The highest power factor is sought among the dopings of 10¹⁷ to 10²¹ per cm³ that give the coefficient the carriers' own sign, and leave the Fermi level within 0.5 eV of the gap. At 900 K it is still rising at one of those limits. At 900 K its coefficient is under 100 μV/K in size, so the carriers' own conduction of heat would leave a poor thermoelectric.", "The remaining notes are on the crystal's structure and ground state.", "Only estimates put some other structures of this formula higher, so one may still be lower. They rest partly on a stored DFT result in the DFT code's r²SCAN+rVV10, shifted by a fit to the scale of the DFT code's r²SCAN, and partly on structures that a learned potential relaxed, and DFT didn't."]}, "run_times": {"this_property": ["r²SCAN+SOC single point with band energies, 3 runs (12 atoms, 90 k-points): from 6 s (bands at 50 k-points) to 9 s (bands at 191 k-points) on 16 vCPUs (AMD EPYC), summing to 23 s.", "BoltzTraP2, band interpolation and Boltzmann transport (12 atoms, 8 bands, 321 irreducible k-points): 8 s on 4 vCPUs (AMD EPYC).", "BoltzTraP2, band interpolation and search for valleys (12 atoms, 8 bands, 321 irreducible k-points): 4 s on 4 vCPUs (AMD EPYC).", "Together these used 6.9 vCPU-minutes."]}}